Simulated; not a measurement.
{"formula": "Li2VTeO6", "space_group": "Pnn2", "property": "effective masses", "method": {"name": "r²SCAN without spin–orbit coupling or phonons, as the bare bands' conductivity masses, averaged over each edge's carriers at 300 K", "program": "The DFT code and BoltzTraP2 26.3.1", "known_error": "We have no test on magnets or on bands as narrow as its holes', whose masses depend strongly on the functional, and whose real carriers often hop as small polarons."}, "notes": ["A carrier's mass is the harmonic mean over directions.", "The distance to the next band is the least at one k-point, among the states within 0.1 eV of the edge.", "The moments are held in their order, which a real crystal may have lost at 300 K. Another order, even of nearly the same energy, can halve or double a heavy mass.", "Values are capped at 50 mₑ. A heavier mass is only rough, and the interpolation's noise can make it far too light.", "The remaining notes are on the crystal's structure and ground state.", "r²SCAN can choose the wrong magnetic order, or give one to a crystal that really has none."], "caution": "Some of these results are doubtful; see the notes after them.", "values": {"electron_mass_mₑ": 2.1, "electron_masses_by_direction_mₑ": {"along b": 1.4, "along c": 2.1, "along a": 4.1}, "electron_density_of_states_mass_mₑ": 2.1, "effective_density_of_conduction_states_at_300_K_per_cm3": 7.6e+19, "distance_to_the_next_conduction_band_of_its_spin_eV": 0.24, "hole_mass_mₑ": 31, "hole_masses_by_direction_mₑ": {"along b": 21, "along c": 29, "along a": "over 50"}, "hole_density_of_states_mass_mₑ": 18, "effective_density_of_valence_states_at_300_K_per_cm3": 1.9e+21, "distance_to_the_next_valence_band_of_its_spin_eV": 0.0}, "structure": {"cell": {"a": 4.862, "b": 5.075, "c": 8.238}, "sites": [["Li", "2a", 0, 0, 0], ["Li", "2b", 0, 0.5, 0.3892], ["V", "2a", 0, 0, 0.5968], ["Te", "2b", 0, 0.5, 0.7866], ["O", "4c", 0.2016, 0.3286, 0.6119], ["O", "4c", 0.201, 0.8244, 0.7734], ["O", "4c", 0.2462, 0.3513, 0.946]], "relaxed_in": "r²SCAN", "starting_structure": "a calculated one from the Open Quantum Materials Database"}, "ground_state": {"method": "r²SCAN", "program": "dft", "energy_above_hull_meV_per_atom": 51, "magnetic_order": "antiferromagnetic"}, "notes_on_the_results": {"notes": ["Holes: 20.8 mₑ along b, 28.7 along c and 65 along a, with a harmonic mean of 30.5. Their density-of-states mass, with all bands and valleys, is 17.6 mₑ. At the edge's own wavevector, the next band of its spin lies 0.08 eV lower. Among the states within 0.1 eV of the edge, that vertical distance falls to zero.", "The gap of these bands, 0.47 eV, is well under HSE06's, 2.54, but HSE06 can overstate the gaps of such compounds, so either may be the nearer.", "The real crystal may be a metal, without these band edges.", "The magnetic cell is twice as large as the crystal's primitive cell. That folds the bands, so the next band can be the same one, brought from another wavevector.", "The remaining notes are on the crystal's structure and ground state.", "Another structure of this formula, one built by analogy with a form of Li₂TiTeO₆, in space group Pc, lies 12 meV per atom below the crystal.", "Without a U, the gap in r²SCAN of a compound with moments on an open d shell can be several times too narrow."]}, "run_times": {"this_property": ["r²SCAN single point with band energies, 6 runs (40 atoms, 200 k-points, spin-polarised): from 46 s (bands at 1 k-point) to 5.9 min (bands at 320 k-points) on 16 vCPUs, summing to 14 min.", "BoltzTraP2, band interpolation and Boltzmann transport (40 atoms, 8 bands, 244 irreducible k-points): 3 s on 4 vCPUs (AMD EPYC).", "Together these used 3.8 vCPU-hours."]}}